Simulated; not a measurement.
{"material": "PdGa₅ on β-Ga₂O₃(001)", "family": "contacts to zinc oxide and gallium oxide", "design": {"semiconductor": "beta-Ga2O3", "face": "(001)", "contact": "PdGa5"}, "name": "PdGa₅ on β-Ga₂O₃(001)", "semiconductor": "beta-Ga2O3", "semiconductor_face": "(001)", "contact": "PdGa5", "contact_structure": "relaxed from COD 1522867", "contact_space_group": "I4/mcm", "spin": "none, so any magnetic order is left out", "terminating_element": null, "segregated_element": null, "method": "Periodic cells of alternating semiconductor and contact, each with two interfaces and its own orientation of the contact, which takes the strain. The learned potential PET-MAD chose each cell's endings and arrangement. The DFT code then relaxed all but the semiconductor's middle in r²SCAN (PAW, 480 eV). A barrier joins r²SCAN's Fermi level to the bulk's HSE06 band edges through the electrostatic potential in that middle. It and the interface energy are means of the cell's two interfaces. The interface energy is against the bulk semiconductor and the strained contact, whose strain energy is the learned potential's, at the chemical potentials given, which are in the middle of any range that is left free, and against the pure element for any added atoms. That with no reservoir has each cell at the potentials that favour it least, of those that the two crystals allow. A relaxation has settled once its forces are under 0.12 eV/Å and the next step promises under 0.03 eV, or once they are under 0.35 eV/Å and two steps have gained under 0.03 eV.", "check_against_measurements": {"summary": "This method failed its comparison with measurements on such contacts. Against published electron barriers of 28 contacts on ZnO and β-Ga₂O₃, it was 0.57 eV off (root mean square), and 0.28 eV too low on average. The difference between two contacts was 0.75 eV off, which is worse than the 0.25 eV of predicting none, as it makes barriers vary with the metal far more than measured ones do. Compounds and interface energies are unchecked. That comparison came before the search was made to favour stoichiometric faces, and a rerun of most of its cases was still worse than predicting none. The calculated gaps of ZnO and β-Ga₂O₃ are only 2.50 and 4.19 eV, against a measured 3.35 (as quoted in Allen's thesis, University of Canterbury, 2008) and 4.88 (as quoted by Mock et al., Physical Review B 96, 245205, 2017), so hole barriers are probably too low. So these values are this method's, and aren't known to be a real contact's.", "properties": {}}, "notes": ["every interface is clean and at 0 K; the search lets the outer 3 to 4 Å of each crystal mix, which for a reactive metal can take up most or all of the contact, as that may be only 11 Å thick", "the search is short and can miss the lowest arrangement, and the barriers have no image lowering or band bending", "the k-mesh is shifted to leave out the zone's centre, so states at a band's very edge aren't sampled; a negative barrier means that the Fermi level lies in the band, and its size is rough", "in choosing the cells, any more or less O than a stoichiometric face has was priced at whichever end of the semiconductor's range of chemical potentials favours it least"], "caution": "Some of these results are doubtful; see the notes after them.", "electron_barrier_eV": 0.94, "hole_barrier_eV": 3.25, "hse06_band_gap_eV": 4.19, "interface_energy_J_per_m2": 0.85, "interface_energy_with_no_reservoir_J_per_m2": 0.96, "values_are": "means over the cells", "cells_without_a_result": 0, "barrier_standard_error_eV": 0.24, "barrier_standard_error_is": "from these cells' scatter", "chemical_potentials_against_the_elements_eV": {"Ga": -0.13, "O": -3.39, "Pd": -0.66}, "cells": [{"contact_face": "(101)", "contact_strains_percent": [3.7, -5.6], "area_angstrom2": 74.5, "formula": "Ga115O100Pd11", "electron_barrier_eV": 0.77, "hole_barrier_eV": 3.42, "interface_energy_J_per_m2": 0.82, "rough_electron_barriers_at_the_semiconductors_upper_and_lower_faces_from_the_field_in_its_middle_eV": [0.47, 1.06], "k_mesh": [4, 2, 1], "largest_force_eV_per_angstrom": 0.032, "relaxation_settled": true, "thickest_mixed_layer_angstrom": 0.0, "contact_atoms": 62, "contact_atoms_over_3.6_angstrom_from_the_semiconductors": 43, "structure_from_the_learned_potential": {"lattice_angstrom": [[-6.077, 0.0, 0.0], [0.0, -12.256, 0.0], [-0.467, 0.631, 37.94]], "species": ["Ga", "Ga", "Pd", "Ga", "Ga", "Ga", "Ga", "Ga", "Pd", "Pd", "Ga", "Ga", "Ga", "Ga", "Ga", "O", "O", "O", "O", "Ga", "Ga", "Ga", "Ga", "O", "O", "O", "O", "Ga", "Ga", "Ga", "Ga", "O", "O", "O", "O", "O", "O", "O", "O", "Ga", "Ga", "Ga", "Ga", "O", "O", "O", "O", "Ga", "Ga", "Ga", "Ga", "O", "O", "O", "O", "O", "O", "O", "O", "Ga", "Ga", "Ga", "Ga", "O", "O", "O", "O", "Ga", "Ga", "Ga", "Ga", "O", "O", "O", "O", "O", "O", "O", "O", "Ga", "Ga", "Ga", "Ga", "O", "O", "O", "O", "Ga", "Ga", "Ga", "Ga", "O", "O", "O", "O", "O", "O", "O", "O", "Ga", "Ga", "Ga", "Ga", "O", "O", "O", "O", "Ga", "Ga", "Ga", "Ga", "O", "O", "O", "O", "O", "O", "O", "O", "Ga", "Ga", "Ga", "Ga", "O", "O", "O", "O", "Ga", "Ga", "Ga", "Ga", "O", "O", "O", "O", "O", "O", "O", "O", "Ga", "Ga", "Ga", "Ga", "O", "O", "O", "O", "Ga", "Ga", "Ga", "Ga", "O", "O", "O", "O", "O", "O", "O", "O", "Ga", "Ga", "Ga", "Ga", "O", "O", "O", "O", "Ga", "Ga", "Ga", "Ga", "O", "O", "O", "O", "O", "O", "O", "O", "Ga", "Ga", "Ga", "Ga", "Ga", "Ga", "Ga", "Pd", "Pd", "Ga", "Ga", "Ga", "Ga", "Ga", "Ga", "Ga", "Ga", "Ga", "Ga", "Pd", "Pd", "Ga", "Ga", "Ga", "Ga", "Ga", "Ga", "Ga", "Ga", "Ga", "Ga", "Pd", "Pd", "Ga", "Ga", "Ga", "Ga", "Ga", "Ga", "Ga", "Ga", "Ga", "Ga", "Pd", "Pd", "Ga", "Ga"], "cartesian_positions_angstrom": [[-5.814, -8.55, -14.655], [-4.816, -0.799, -14.388], [-4.011, -6.718, -14.222], [-2.288, -2.458, -14.229], [-0.828, -11.005, -14.138], [-4.109, -4.219, -13.89], [-1.566, -6.298, -13.896], [-3.326, -10.923, -13.247], [-1.685, -8.758, -12.976], [-5.995, -2.438, -12.871], [-0.384, -4.775, -12.339], [-1.461, -0.594, -12.278], [-5.784, -7.554, -12.034], [-3.289, -7.289, -11.893], [-4.084, -1.101, -11.886], [0.006, -5.95, -10.839], [-3.056, -5.946, -10.669], [-4.522, -12.046, -10.64], [-1.495, -12.098, -10.612], [-6.054, -2.703, -10.294], [-1.543, -8.936, -10.298], [-3.055, -2.719, -10.204], [-4.578, -8.899, -10.102], [-1.52, -3.773, -10.043], [-4.567, -3.768, -9.876], [-0.021, -9.902, -9.837], [-3.055, -9.893, -9.812], [-1.55, -5.67, -9.475], [-6.051, -11.796, -9.473], [-4.549, -5.621, -9.458], [-3.024, -11.778, -9.432], [-1.507, -7.57, -8.916], [-6.061, -1.457, -8.876], [-4.575, -7.527, -8.801], [-3.021, -1.45, -8.794], [-0.022, -5.49, -8.168], [-3.028, -5.496, -8.104], [-1.511, -11.64, -8.079], [-4.559, -11.642, -8.076], [-0.007, -7.421, -7.43], [-1.518, -1.291, -7.42], [-4.551, -1.301, -7.417], [-3.046, -7.411, -7.412], [-1.516, -3.209, -7.161], [-4.555, -3.21, -7.117], [-6.073, -9.314, -7.098], [-3.043, -9.309, -7.094], [-0.001, -4.176, -6.803], [-1.519, -10.297, -6.788], [-4.558, -10.306, -6.776], [-3.033, -4.168, -6.779], [-4.568, -7.022, -6.265], [-3.035, -0.934, -6.261], [-1.518, -7.044, -6.283], [0.002, -0.948, -6.277], [-4.558, -10.784, -5.019], [-3.035, -4.652, -5.025], [-1.519, -10.777, -5.026], [-0.003, -4.648, -5.039], [-4.557, -7.505, -4.484], [-3.038, -1.377, -4.484], [-1.519, -7.505, -4.484], [0.0, -1.377, -4.484], [-4.557, -2.371, -4.196], [-3.038, -8.498, -4.196], [-1.519, -2.371, -4.196], [0.0, -8.498, -4.196], [-4.557, -4.28, -3.866], [-3.038, -10.408, -3.866], [-1.519, -4.28, -3.866], [0.0, -10.408, -3.866], [-4.557, -6.171, -3.178], [-3.038, -0.043, -3.178], [-1.519, -6.171, -3.178], [0.0, -0.043, -3.178], [-4.557, -10.242, -2.462], [-3.038, -4.115, -2.462], [-1.519, -10.242, -2.462], [0.0, -4.115, -2.462], [-4.557, -12.133, -1.775], [-3.038, -6.005, -1.775], [-1.519, -12.133, -1.775], [0.0, -6.005, -1.775], [-4.557, -1.787, -1.445], [-3.038, -7.915, -1.445], [-1.519, -1.787, -1.445], [0.0, -7.915, -1.445], [-4.557, -8.908, -1.156], [-3.038, -2.78, -1.156], [-1.519, -8.908, -1.156], [0.0, -2.78, -1.156], [-4.557, -5.652, -0.616], [-3.038, -11.78, -0.616], [-1.519, -5.652, -0.616], [0.0, -11.78, -0.616], [-4.557, -9.376, 0.616], [-3.038, -3.248, 0.616], [-1.519, -9.376, 0.616], [0.0, -3.248, 0.616], [-4.557, -6.119, 1.156], [-3.038, -12.247, 1.156], [-1.519, -6.119, 1.156], [0.0, -12.247, 1.156], [-4.557, -0.985, 1.445], [-3.038, -7.113, 1.445], [-1.519, -0.985, 1.445], [0.0, -7.113, 1.445], [-4.557, -2.894, 1.775], [-3.038, -9.022, 1.775], [-1.519, -2.894, 1.775], [0.0, -9.022, 1.775], [-4.557, -4.785, 2.462], [-3.038, -10.913, 2.462], [-1.519, -4.785, 2.462], [0.0, -10.913, 2.462], [-4.557, -8.857, 3.178], [-3.038, -2.729, 3.178], [-1.519, -8.857, 3.178], [0.0, -2.729, 3.178], [-4.557, -10.747, 3.866], [-3.038, -4.619, 3.866], [-1.519, -10.747, 3.866], [0.0, -4.619, 3.866], [-4.557, -0.401, 4.196], [-3.038, -6.529, 4.196], [-1.519, -0.401, 4.196], [0.0, -6.529, 4.196], [-4.557, -7.522, 4.484], [-3.038, -1.394, 4.484], [-1.519, -7.522, 4.484], [0.0, -1.394, 4.484], [-4.558, -4.255, 5.043], [-3.038, -10.381, 5.041], [-1.518, -4.25, 5.034], [0.0, -10.383, 5.04], [-4.555, -7.99, 6.265], [-3.039, -1.851, 6.272], [-1.521, -7.99, 6.265], [0.001, -1.848, 6.274], [-1.517, -4.705, 6.793], [-6.074, -10.847, 6.8], [-3.035, -10.843, 6.801], [-4.557, -4.708, 6.807], [-3.035, -5.694, 7.154], [-1.518, -11.825, 7.163], [-4.554, -11.82, 7.166], [-0.001, -5.697, 7.159], [-6.073, -7.627, 7.395], [-3.04, -7.619, 7.398], [-4.557, -1.485, 7.413], [-1.521, -1.492, 7.415], [-6.075, -9.521, 8.128], [-1.518, -3.394, 8.131], [-4.555, -3.387, 8.147], [-3.041, -9.524, 8.146], [-1.516, -7.446, 8.793], [-4.548, -7.442, 8.808], [-3.045, -1.308, 8.829], [-0.002, -1.303, 8.833], [-1.513, -9.337, 9.518], [-4.55, -9.33, 9.528], [0.002, -3.184, 9.534], [-3.05, -3.2, 9.536], [-3.026, -5.113, 9.98], [-6.039, -5.092, 9.982], [-1.543, -11.217, 9.997], [-4.589, -11.223, 10.019], [-1.486, -6.077, 10.005], [-4.538, -6.122, 10.107], [-3.062, 0.037, 10.108], [-0.038, 0.024, 10.138], [-0.001, -8.952, 10.647], [-1.528, -2.912, 10.672], [-3.009, -8.95, 10.689], [-4.568, -2.878, 10.716], [-3.077, -0.742, 11.807], [-1.385, -6.728, 11.809], [-4.508, -6.886, 11.822], [-0.122, -0.798, 11.822], [-4.617, -1.78, 12.206], [-2.97, -7.927, 12.222], [-5.967, -8.095, 12.27], [-1.629, -1.928, 12.252], [-1.011, -5.155, 13.053], [-4.746, -4.944, 13.962], [-1.721, -11.111, 14.104], [-2.444, -3.412, 14.152], [-5.824, -9.404, 14.37], [-2.045, -8.374, 14.432], [-4.74, -2.259, 14.592], [-1.696, -1.231, 15.257], [-4.884, -7.279, 15.355], [-2.607, -5.715, 15.294], [-5.547, -11.783, 15.321], [-3.626, -10.016, 15.637], [-0.404, -3.787, 15.791], [-3.339, -3.188, 16.687], [-0.422, -9.297, 16.813], [-2.564, -7.675, 16.906], [-5.539, -1.492, 16.917], [-0.431, -6.102, 17.08], [-3.331, -0.063, 17.008], [-3.455, -5.487, 18.045], [-0.348, -11.6, 18.141], [-2.646, -9.886, 18.178], [-5.535, -3.639, 18.326], [-4.774, -8.01, 18.188], [-1.668, -1.933, 18.21], [-1.781, -7.38, 19.448], [-4.677, -1.186, 19.389], [-2.48, -11.968, 19.615], [-5.609, -5.851, 19.569], [-4.679, -10.543, 19.784], [-1.76, -4.441, 19.653], [-1.723, -9.713, 20.989], [-4.776, -3.521, 20.901], [-2.433, -1.968, 20.784], [-5.587, -8.177, 20.692], [-0.294, -0.094, 21.037], [-3.519, -6.268, 21.105], [-3.111, -11.753, 22.171], [-0.332, -5.469, 21.997], [-2.603, -4.121, 22.105], [-5.346, -10.208, 22.293], [-0.458, -2.454, 22.492], [-3.407, -8.41, 22.663]]}, "structure_relaxed_in_r2scan": {"lattice_angstrom": [[-6.077, 0.0, 0.0], [0.0, -12.256, 0.0], [-0.279, 0.603, 37.948]], "species": ["Ga", "Ga", "Pd", "Ga", "Ga", "Ga", "Ga", "Ga", "Pd", "Pd", "Ga", "Ga", "Ga", "Ga", "Ga", "O", "O", "O", "O", "Ga", "Ga", "Ga", "Ga", "O", "O", "O", "O", "Ga", "Ga", "Ga", "Ga", "O", "O", "O", "O", "O", "O", "O", "O", "Ga", "Ga", "Ga", "Ga", "O", "O", "O", "O", "Ga", "Ga", "Ga", "Ga", "O", "O", "O", "O", "O", "O", "O", "O", "Ga", "Ga", "Ga", "Ga", "O", "O", "O", "O", "Ga", "Ga", "Ga", "Ga", "O", "O", "O", "O", "O", "O", "O", "O", "Ga", "Ga", "Ga", "Ga", "O", "O", "O", "O", "Ga", "Ga", "Ga", "Ga", "O", "O", "O", "O", "O", "O", "O", "O", "Ga", "Ga", "Ga", "Ga", "O", "O", "O", "O", "Ga", "Ga", "Ga", "Ga", "O", "O", "O", "O", "O", "O", "O", "O", "Ga", "Ga", "Ga", "Ga", "O", "O", "O", "O", "Ga", "Ga", "Ga", "Ga", "O", "O", "O", "O", "O", "O", "O", "O", "Ga", "Ga", "Ga", "Ga", "O", "O", "O", "O", "Ga", "Ga", "Ga", "Ga", "O", "O", "O", "O", "O", "O", "O", "O", "Ga", "Ga", "Ga", "Ga", "O", "O", "O", "O", "Ga", "Ga", "Ga", "Ga", "O", "O", "O", "O", "O", "O", "O", "O", "Ga", "Ga", "Ga", "Ga", "Ga", "Ga", "Ga", "Pd", "Pd", "Ga", "Ga", "Ga", "Ga", "Ga", "Ga", "Ga", "Ga", "Ga", "Ga", "Pd", "Pd", "Ga", "Ga", "Ga", "Ga", "Ga", "Ga", "Ga", "Ga", "Ga", "Ga", "Pd", "Pd", "Ga", "Ga", "Ga", "Ga", "Ga", "Ga", "Ga", "Ga", "Ga", "Ga", "Pd", "Pd", "Ga", "Ga"], "cartesian_positions_angstrom": [[-5.86, -8.503, -14.604], [-5.033, -0.592, -14.267], [-4.11, -6.63, -14.134], [-2.258, -2.395, -14.172], [-0.904, -10.912, -14.122], [-4.117, -4.138, -13.885], [-1.63, -6.232, -13.881], [-3.371, -10.885, -13.253], [-1.69, -8.739, -12.917], [-5.979, -2.44, -12.888], [-0.23, -4.823, -12.402], [-1.461, -0.54, -12.331], [-5.765, -7.542, -12.048], [-3.295, -7.256, -11.881], [-4.054, -1.12, -11.891], [0.008, -5.932, -10.788], [-3.061, -5.939, -10.627], [-4.511, -12.067, -10.622], [-1.483, -12.106, -10.617], [-6.074, -2.715, -10.317], [-1.526, -8.918, -10.294], [-3.066, -2.706, -10.205], [-4.578, -8.878, -10.126], [-1.543, -3.748, -9.968], [-4.572, -3.75, -9.843], [-0.009, -9.898, -9.829], [-3.05, -9.877, -9.828], [-1.542, -5.646, -9.478], [-6.04, -11.798, -9.487], [-4.553, -5.606, -9.445], [-3.015, -11.767, -9.445], [-1.5, -7.561, -8.884], [-6.063, -1.456, -8.858], [-4.571, -7.529, -8.78], [-3.021, -1.438, -8.775], [-0.021, -5.484, -8.139], [-3.028, -5.49, -8.081], [-1.51, -11.63, -8.081], [-4.556, -11.631, -8.069], [-0.006, -7.409, -7.435], [-1.513, -1.281, -7.433], [-4.549, -1.286, -7.43], [-3.044, -7.399, -7.423], [-1.514, -3.191, -7.108], [-4.553, -3.19, -7.077], [-6.074, -9.302, -7.074], [-3.04, -9.299, -7.078], [0.002, -4.165, -6.8], [-1.518, -10.29, -6.794], [-4.558, -10.294, -6.782], [-3.032, -4.158, -6.778], [-4.566, -7.026, -6.253], [-3.033, -0.925, -6.251], [-1.519, -7.046, -6.27], [0.004, -0.938, -6.267], [-4.557, -10.764, -5.013], [-3.035, -4.64, -5.013], [-1.519, -10.759, -5.019], [-0.002, -4.637, -5.025], [-4.557, -7.505, -4.484], [-3.038, -1.377, -4.484], [-1.519, -7.505, -4.484], [0.0, -1.377, -4.484], [-4.557, -2.371, -4.196], [-3.038, -8.498, -4.196], [-1.519, -2.371, -4.196], [0.0, -8.498, -4.196], [-4.557, -4.28, -3.866], [-3.038, -10.408, -3.866], [-1.519, -4.28, -3.866], [0.0, -10.408, -3.866], [-4.557, -6.171, -3.178], [-3.038, -0.043, -3.178], [-1.519, -6.171, -3.178], [0.0, -0.043, -3.178], [-4.557, -10.242, -2.462], [-3.038, -4.115, -2.462], [-1.519, -10.242, -2.462], [0.0, -4.115, -2.462], [-4.557, -12.133, -1.775], [-3.038, -6.005, -1.775], [-1.519, -12.133, -1.775], [0.0, -6.005, -1.775], [-4.557, -1.787, -1.445], [-3.038, -7.915, -1.445], [-1.519, -1.787, -1.445], [0.0, -7.915, -1.445], [-4.557, -8.908, -1.156], [-3.038, -2.78, -1.156], [-1.519, -8.908, -1.156], [0.0, -2.78, -1.156], [-4.557, -5.652, -0.616], [-3.038, -11.78, -0.616], [-1.519, -5.652, -0.616], [0.0, -11.78, -0.616], [-4.557, -9.376, 0.616], [-3.038, -3.248, 0.616], [-1.519, -9.376, 0.616], [0.0, -3.248, 0.616], [-4.557, -6.119, 1.156], [-3.038, -12.247, 1.156], [-1.519, -6.119, 1.156], [0.0, -12.247, 1.156], [-4.557, -0.985, 1.445], [-3.038, -7.113, 1.445], [-1.519, -0.985, 1.445], [0.0, -7.113, 1.445], [-4.557, -2.894, 1.775], [-3.038, -9.022, 1.775], [-1.519, -2.894, 1.775], [0.0, -9.022, 1.775], [-4.557, -4.785, 2.462], [-3.038, -10.913, 2.462], [-1.519, -4.785, 2.462], [0.0, -10.913, 2.462], [-4.557, -8.857, 3.178], [-3.038, -2.729, 3.178], [-1.519, -8.857, 3.178], [0.0, -2.729, 3.178], [-4.557, -10.747, 3.866], [-3.038, -4.619, 3.866], [-1.519, -10.747, 3.866], [0.0, -4.619, 3.866], [-4.557, -0.401, 4.196], [-3.038, -6.529, 4.196], [-1.519, -0.401, 4.196], [0.0, -6.529, 4.196], [-4.557, -7.522, 4.484], [-3.038, -1.394, 4.484], [-1.519, -7.522, 4.484], [0.0, -1.394, 4.484], [-4.558, -4.271, 5.032], [-3.039, -10.399, 5.031], [-1.519, -4.268, 5.023], [-0.001, -10.4, 5.029], [-4.558, -8.002, 6.252], [-3.044, -1.859, 6.258], [-1.524, -7.999, 6.254], [-0.001, -1.857, 6.259], [-1.521, -4.726, 6.794], [-6.081, -10.86, 6.803], [-3.04, -10.857, 6.805], [-4.561, -4.728, 6.808], [-3.04, -5.718, 7.111], [-1.524, -11.847, 7.118], [-4.56, -11.839, 7.125], [-0.004, -5.724, 7.112], [-6.075, -7.649, 7.408], [-3.044, -7.64, 7.41], [-4.562, -1.501, 7.421], [-1.526, -1.513, 7.42], [-6.081, -9.536, 8.117], [-1.523, -3.405, 8.104], [-4.56, -3.402, 8.127], [-3.046, -9.538, 8.135], [-1.524, -7.455, 8.783], [-4.555, -7.456, 8.791], [-3.056, -1.32, 8.804], [-0.009, -1.314, 8.808], [-1.521, -9.355, 9.531], [-4.551, -9.347, 9.547], [-0.009, -3.207, 9.532], [-3.068, -3.222, 9.538], [-3.04, -5.138, 9.94], [-6.05, -5.121, 9.931], [-1.553, -11.245, 9.961], [-4.596, -11.251, 9.994], [-1.499, -6.103, 10.038], [-4.55, -6.145, 10.122], [-3.069, 0.007, 10.126], [-0.048, -0.0, 10.15], [-0.007, -8.971, 10.632], [-1.543, -2.919, 10.627], [-3.012, -8.968, 10.684], [-4.584, -2.894, 10.696], [-3.086, -0.799, 11.788], [-1.396, -6.749, 11.812], [-4.514, -6.934, 11.802], [-0.141, -0.846, 11.803], [-4.634, -1.808, 12.219], [-2.976, -7.958, 12.257], [-5.96, -8.158, 12.298], [-1.646, -2.008, 12.265], [-1.024, -5.178, 13.106], [-4.795, -4.968, 14.09], [-1.693, -11.064, 14.465], [-2.409, -3.418, 14.213], [-5.824, -9.442, 14.411], [-2.027, -8.397, 14.45], [-4.682, -2.271, 14.603], [-1.739, -1.215, 15.313], [-4.854, -7.313, 15.351], [-2.602, -5.745, 15.271], [-5.319, -11.917, 14.908], [-3.71, -9.908, 15.717], [-0.407, -3.715, 15.842], [-3.295, -3.184, 16.724], [-0.38, -9.284, 16.879], [-2.497, -7.644, 16.938], [-5.582, -1.384, 16.87], [-0.338, -6.092, 17.07], [-3.378, -0.015, 17.018], [-3.402, -5.478, 18.07], [-0.371, -11.594, 18.165], [-2.612, -9.882, 18.173], [-5.535, -3.573, 18.315], [-4.739, -7.948, 18.203], [-1.683, -1.902, 18.26], [-1.779, -7.304, 19.49], [-4.642, -1.2, 19.37], [-2.501, -11.939, 19.674], [-5.545, -5.794, 19.575], [-4.688, -10.452, 19.714], [-1.716, -4.402, 19.682], [-1.775, -9.667, 21.03], [-4.68, -3.577, 20.87], [-2.432, -1.886, 20.884], [-5.631, -8.109, 20.722], [-0.239, -0.057, 20.99], [-3.471, -6.209, 21.165], [-3.048, -11.717, 22.27], [-0.259, -5.5, 22.023], [-2.521, -4.054, 22.144], [-5.284, -10.19, 22.232], [-0.302, -2.416, 22.446], [-3.338, -8.34, 22.773]]}}, {"contact_face": "(001)", "contact_strains_percent": [-4.8, -5.6], "area_angstrom2": 74.5, "formula": "Ga120O96Pd13", "electron_barrier_eV": 1.42, "hole_barrier_eV": 2.76, "interface_energy_J_per_m2": 0.73, "rough_electron_barriers_at_the_semiconductors_upper_and_lower_faces_from_the_field_in_its_middle_eV": [1.49, 1.36], "k_mesh": [4, 2, 1], "largest_force_eV_per_angstrom": 0.08, "relaxation_settled": true, "thickest_mixed_layer_angstrom": 0.0, "contact_atoms": 69, "contact_atoms_over_3.6_angstrom_from_the_semiconductors": 53, "structure_from_the_learned_potential": {"lattice_angstrom": [[-6.077, 0.0, 0.0], [0.0, -12.256, 0.0], [0.232, -0.778, 38.42]], "species": ["Ga", "Ga", "Ga", "Ga", "Ga", "Ga", "Ga", "Ga", "Pd", "Pd", "Pd", "Pd", "Pd", "Ga", "Ga", "Ga", "Ga", "Ga", "Ga", "Ga", "Ga", "O", "O", "O", "O", "Ga", "Ga", "Ga", "Ga", "O", "O", "O", "O", "Ga", "Ga", "Ga", "Ga", "O", "O", "O", "O", "O", "O", "O", "O", "Ga", "Ga", "Ga", "Ga", "O", "O", "O", "O", "Ga", "Ga", "Ga", "Ga", "O", "O", "O", "O", "O", "O", "O", "O", "Ga", "Ga", "Ga", "Ga", "O", "O", "O", "O", "Ga", "Ga", "Ga", "Ga", "O", "O", "O", "O", "O", "O", "O", "O", "Ga", "Ga", "Ga", "Ga", "O", "O", "O", "O", "Ga", "Ga", "Ga", "Ga", "O", "O", "O", "O", "O", "O", "O", "O", "Ga", "Ga", "Ga", "Ga", "O", "O", "O", "O", "Ga", "Ga", "Ga", "Ga", "O", "O", "O", "O", "O", "O", "O", "O", "Ga", "Ga", "Ga", "Ga", "O", "O", "O", "O", "Ga", "Ga", "Ga", "Ga", "O", "O", "O", "O", "O", "O", "O", "O", "Ga", "Ga", "Ga", "Ga", "O", "O", "O", "O", "Ga", "Ga", "Ga", "Ga", "O", "O", "O", "O", "O", "O", "O", "O", "Ga", "Ga", "Ga", "Ga", "O", "O", "O", "O", "Ga", "Ga", "Ga", "Ga", "O", "O", "O", "O", "Ga", "Ga", "Ga", "Ga", "Ga", "Ga", "Ga", "Ga", "Pd", "Pd", "Pd", "Pd", "Ga", "Ga", "Ga", "Ga", "Ga", "Ga", "Ga", "Ga", "Ga", "Ga", "Ga", "Ga", "Ga", "Ga", "Ga", "Ga", "Ga", "Ga", "Ga", "Ga", "Pd", "Pd", "Pd", "Pd", "Ga", "Ga", "Ga", "Ga", "Ga", "Ga", "Ga", "Ga", "Ga", "Ga", "Ga", "Ga"], "cartesian_positions_angstrom": [[-4.74, -11.115, -15.663], [-1.823, -6.259, -15.322], [-2.886, -8.906, -15.483], [-4.955, -4.804, -15.14], [-3.113, -3.172, -15.192], [-1.898, -12.291, -15.328], [-0.272, -1.942, -15.24], [-6.181, -8.062, -15.03], [-4.128, -1.037, -14.265], [-3.975, -6.978, -14.054], [-0.393, -10.371, -13.912], [-1.071, -4.178, -13.868], [-3.217, -10.645, -13.744], [-5.91, -2.203, -12.635], [-2.635, -2.393, -12.638], [-2.023, -8.63, -12.671], [-4.894, -8.839, -12.606], [-5.802, -5.875, -12.575], [-2.693, -5.526, -12.512], [-1.628, -12.193, -12.454], [-4.953, -11.819, -12.409], [-5.966, -6.001, -10.746], [-2.931, -5.924, -10.732], [-4.664, -12.09, -10.629], [-1.609, -12.077, -10.616], [-5.992, -2.738, -10.194], [-1.604, -8.876, -10.183], [-2.969, -2.763, -10.184], [-4.642, -8.896, -10.152], [-4.491, -3.772, -9.855], [-1.428, -3.759, -9.858], [-0.101, -9.884, -9.806], [-3.114, -9.884, -9.796], [-4.483, -5.66, -9.517], [-1.439, -5.652, -9.513], [-3.109, -11.784, -9.46], [-0.08, -11.783, -9.432], [-1.506, -7.536, -8.869], [-4.538, -7.542, -8.858], [-3.059, -1.438, -8.843], [-0.012, -1.437, -8.829], [-6.053, -5.509, -8.132], [-3.015, -5.508, -8.124], [-4.581, -11.635, -8.08], [-1.548, -11.642, -8.067], [-3.024, -7.395, -7.421], [-6.062, -7.397, -7.422], [-4.574, -1.294, -7.41], [-1.536, -1.294, -7.408], [-6.066, -9.302, -7.099], [-1.531, -3.2, -7.108], [-3.028, -9.299, -7.093], [-4.568, -3.2, -7.105], [-0.01, -4.183, -6.799], [-3.05, -4.185, -6.795], [-4.546, -10.291, -6.784], [-1.51, -10.289, -6.783], [-4.547, -7.034, -6.27], [-3.053, -0.928, -6.266], [-1.506, -7.037, -6.272], [-0.013, -0.925, -6.264], [-4.556, -10.778, -5.025], [-3.04, -4.654, -5.029], [-1.517, -10.777, -5.025], [-0.002, -4.653, -5.031], [-4.557, -7.505, -4.484], [-3.038, -1.377, -4.484], [-1.519, -7.505, -4.484], [0.0, -1.377, -4.484], [-4.557, -2.371, -4.196], [-3.038, -8.498, -4.196], [-1.519, -2.371, -4.196], [0.0, -8.498, -4.196], [-4.557, -4.28, -3.866], [-3.038, -10.408, -3.866], [-1.519, -4.28, -3.866], [0.0, -10.408, -3.866], [-4.557, -6.171, -3.178], [-3.038, -0.043, -3.178], [-1.519, -6.171, -3.178], [0.0, -0.043, -3.178], [-4.557, -10.242, -2.462], [-3.038, -4.115, -2.462], [-1.519, -10.242, -2.462], [0.0, -4.115, -2.462], [-4.557, -12.133, -1.775], [-3.038, -6.005, -1.775], [-1.519, -12.133, -1.775], [0.0, -6.005, -1.775], [-4.557, -1.787, -1.445], [-3.038, -7.915, -1.445], [-1.519, -1.787, -1.445], [0.0, -7.915, -1.445], [-4.557, -8.908, -1.156], [-3.038, -2.78, -1.156], [-1.519, -8.908, -1.156], [0.0, -2.78, -1.156], [-4.557, -5.652, -0.616], [-3.038, -11.78, -0.616], [-1.519, -5.652, -0.616], [0.0, -11.78, -0.616], [-4.557, -9.376, 0.616], [-3.038, -3.248, 0.616], [-1.519, -9.376, 0.616], [0.0, -3.248, 0.616], [-4.557, -6.119, 1.156], [-3.038, -12.247, 1.156], [-1.519, -6.119, 1.156], [0.0, -12.247, 1.156], [-4.557, -0.985, 1.445], [-3.038, -7.113, 1.445], [-1.519, -0.985, 1.445], [0.0, -7.113, 1.445], [-4.557, -2.894, 1.775], [-3.038, -9.022, 1.775], [-1.519, -2.894, 1.775], [0.0, -9.022, 1.775], [-4.557, -4.785, 2.462], [-3.038, -10.913, 2.462], [-1.519, -4.785, 2.462], [0.0, -10.913, 2.462], [-4.557, -8.857, 3.178], [-3.038, -2.729, 3.178], [-1.519, -8.857, 3.178], [0.0, -2.729, 3.178], [-4.557, -10.747, 3.866], [-3.038, -4.619, 3.866], [-1.519, -10.747, 3.866], [0.0, -4.619, 3.866], [-4.557, -0.401, 4.196], [-3.038, -6.529, 4.196], [-1.519, -0.401, 4.196], [0.0, -6.529, 4.196], [-4.557, -7.522, 4.484], [-3.038, -1.394, 4.484], [-1.519, -7.522, 4.484], [0.0, -1.394, 4.484], [-4.554, -4.248, 5.029], [-3.04, -10.373, 5.028], [-1.516, -4.25, 5.031], [-0.003, -10.374, 5.029], [-4.539, -7.978, 6.27], [-3.055, -1.86, 6.266], [-1.502, -7.982, 6.266], [-0.017, -1.862, 6.266], [-4.54, -4.728, 6.79], [-1.503, -4.729, 6.794], [-3.054, -10.85, 6.792], [-0.013, -10.852, 6.793], [-4.572, -11.849, 7.084], [-1.534, -11.846, 7.095], [-6.059, -5.719, 7.097], [-3.022, -5.717, 7.105], [-1.54, -1.496, 7.406], [-4.578, -1.497, 7.408], [-6.056, -7.625, 7.412], [-3.015, -7.624, 7.415], [-1.556, -3.384, 8.1], [-4.586, -3.393, 8.104], [-3.008, -9.514, 8.103], [-6.041, -9.51, 8.1], [-0.014, -1.358, 8.846], [-3.068, -1.35, 8.853], [-1.504, -7.484, 8.852], [-4.528, -7.47, 8.867], [-0.109, -3.244, 9.479], [-3.141, -3.241, 9.496], [-1.409, -9.368, 9.489], [-4.453, -9.362, 9.506], [-4.457, -11.259, 9.774], [-1.389, -11.269, 9.792], [-0.129, -5.138, 9.795], [-3.119, -5.131, 9.834], [-2.936, 0.015, 10.131], [-4.656, -6.103, 10.144], [-5.958, -0.015, 10.151], [-1.621, -6.161, 10.187], [-4.705, -3.012, 10.707], [-1.662, -2.919, 10.695], [-5.938, -9.076, 10.698], [-2.893, -9.13, 10.717], [-5.089, -3.259, 12.495], [-2.648, -9.624, 12.482], [-1.82, -2.913, 12.529], [-5.91, -8.901, 12.543], [-2.516, -0.168, 12.563], [-5.087, -6.302, 12.562], [-5.603, -0.484, 12.569], [-1.8, -6.774, 12.611], [-0.596, -4.729, 13.876], [-0.854, -10.894, 13.864], [-3.73, -1.838, 14.002], [-3.759, -7.952, 13.967], [-2.848, -5.699, 14.836], [-4.611, -10.244, 14.674], [-5.927, -6.964, 15.062], [-5.974, -0.811, 15.117], [-1.601, -8.711, 15.151], [-2.861, -11.911, 15.219], [-1.569, -2.648, 15.246], [-4.58, -4.003, 15.238], [-0.623, -10.844, 16.467], [-0.808, -4.898, 16.495], [-3.847, -7.951, 16.502], [-3.864, -1.771, 16.54], [-1.65, -8.775, 17.933], [-1.658, -2.706, 17.96], [-4.649, -10.028, 17.911], [-4.701, -3.969, 17.962], [-2.911, -5.771, 17.866], [-2.859, -11.826, 17.904], [-5.941, -6.976, 17.972], [-5.997, -0.855, 17.921], [-3.791, -7.868, 19.146], [-3.799, -1.756, 19.07], [-0.735, -10.95, 19.108], [-0.777, -4.835, 19.151], [-1.681, -0.807, 20.32], [-1.679, -6.995, 20.349], [-2.865, -9.982, 20.29], [-2.913, -3.984, 20.275], [-4.62, -11.84, 20.158], [-4.732, -5.701, 20.331], [-5.966, -8.798, 20.272], [-6.008, -2.655, 20.257], [-3.852, -1.96, 21.627], [-4.041, -7.761, 21.766], [-0.657, -10.945, 21.762], [-0.799, -4.851, 21.798]]}, "structure_relaxed_in_r2scan": {"lattice_angstrom": [[-6.077, 0.0, 0.0], [0.0, -12.256, 0.0], [0.384, -0.744, 38.463]], "species": ["Ga", "Ga", "Ga", "Ga", "Ga", "Ga", "Ga", "Ga", "Pd", "Pd", "Pd", "Pd", "Pd", "Ga", "Ga", "Ga", "Ga", "Ga", "Ga", "Ga", "Ga", "O", "O", "O", "O", "Ga", "Ga", "Ga", "Ga", "O", "O", "O", "O", "Ga", "Ga", "Ga", "Ga", "O", "O", "O", "O", "O", "O", "O", "O", "Ga", "Ga", "Ga", "Ga", "O", "O", "O", "O", "Ga", "Ga", "Ga", "Ga", "O", "O", "O", "O", "O", "O", "O", "O", "Ga", "Ga", "Ga", "Ga", "O", "O", "O", "O", "Ga", "Ga", "Ga", "Ga", "O", "O", "O", "O", "O", "O", "O", "O", "Ga", "Ga", "Ga", "Ga", "O", "O", "O", "O", "Ga", "Ga", "Ga", "Ga", "O", "O", "O", "O", "O", "O", "O", "O", "Ga", "Ga", "Ga", "Ga", "O", "O", "O", "O", "Ga", "Ga", "Ga", "Ga", "O", "O", "O", "O", "O", "O", "O", "O", "Ga", "Ga", "Ga", "Ga", "O", "O", "O", "O", "Ga", "Ga", "Ga", "Ga", "O", "O", "O", "O", "O", "O", "O", "O", "Ga", "Ga", "Ga", "Ga", "O", "O", "O", "O", "Ga", "Ga", "Ga", "Ga", "O", "O", "O", "O", "O", "O", "O", "O", "Ga", "Ga", "Ga", "Ga", "O", "O", "O", "O", "Ga", "Ga", "Ga", "Ga", "O", "O", "O", "O", "Ga", "Ga", "Ga", "Ga", "Ga", "Ga", "Ga", "Ga", "Pd", "Pd", "Pd", "Pd", "Ga", "Ga", "Ga", "Ga", "Ga", "Ga", "Ga", "Ga", "Ga", "Ga", "Ga", "Ga", "Ga", "Ga", "Ga", "Ga", "Ga", "Ga", "Ga", "Ga", "Pd", "Pd", "Pd", "Pd", "Ga", "Ga", "Ga", "Ga", "Ga", "Ga", "Ga", "Ga", "Ga", "Ga", "Ga", "Ga"], "cartesian_positions_angstrom": [[-4.592, -10.963, -15.817], [-1.968, -6.237, -15.442], [-2.889, -8.776, -15.362], [-5.17, -4.819, -15.32], [-3.311, -3.189, -15.137], [-2.062, -12.366, -15.409], [-0.398, -1.943, -15.202], [-6.315, -8.092, -14.892], [-4.292, -1.009, -14.325], [-4.191, -6.857, -14.114], [-0.223, -10.495, -13.915], [-1.217, -4.187, -13.948], [-3.129, -10.652, -13.747], [-6.036, -2.173, -12.636], [-2.704, -2.301, -12.687], [-1.73, -8.73, -12.638], [-4.679, -8.828, -12.615], [-5.981, -5.954, -12.575], [-2.586, -5.898, -12.525], [-1.558, -12.188, -12.421], [-4.805, -11.849, -12.363], [-5.976, -5.976, -10.727], [-2.929, -5.932, -10.721], [-4.619, -12.1, -10.588], [-1.569, -12.06, -10.586], [-5.993, -2.723, -10.222], [-1.585, -8.896, -10.155], [-2.974, -2.733, -10.24], [-4.621, -8.879, -10.161], [-4.486, -3.752, -9.86], [-1.44, -3.734, -9.862], [-0.061, -9.883, -9.77], [-3.104, -9.881, -9.754], [-4.48, -5.641, -9.534], [-1.439, -5.626, -9.511], [-3.076, -11.777, -9.43], [-0.05, -11.776, -9.406], [-1.499, -7.535, -8.848], [-4.533, -7.531, -8.844], [-3.043, -1.437, -8.829], [-0.001, -1.436, -8.813], [-6.051, -5.494, -8.127], [-3.01, -5.494, -8.126], [-4.57, -11.63, -8.055], [-1.536, -11.632, -8.044], [-3.02, -7.378, -7.432], [-6.058, -7.38, -7.432], [-4.566, -1.291, -7.419], [-1.528, -1.294, -7.418], [-6.062, -9.283, -7.071], [-1.524, -3.194, -7.088], [-3.024, -9.28, -7.064], [-4.561, -3.193, -7.089], [-0.003, -4.175, -6.801], [-3.043, -4.176, -6.801], [-4.543, -10.273, -6.782], [-1.506, -10.271, -6.778], [-4.543, -7.028, -6.263], [-3.046, -0.936, -6.26], [-1.503, -7.029, -6.263], [-0.007, -0.933, -6.257], [-4.555, -10.761, -5.018], [-3.039, -4.638, -5.024], [-1.517, -10.761, -5.016], [-0.0, -4.638, -5.024], [-4.557, -7.505, -4.484], [-3.038, -1.377, -4.484], [-1.519, -7.505, -4.484], [0.0, -1.377, -4.484], [-4.557, -2.371, -4.196], [-3.038, -8.498, -4.196], [-1.519, -2.371, -4.196], [0.0, -8.498, -4.196], [-4.557, -4.28, -3.866], [-3.038, -10.408, -3.866], [-1.519, -4.28, -3.866], [0.0, -10.408, -3.866], [-4.557, -6.171, -3.178], [-3.038, -0.043, -3.178], [-1.519, -6.171, -3.178], [0.0, -0.043, -3.178], [-4.557, -10.242, -2.462], [-3.038, -4.115, -2.462], [-1.519, -10.242, -2.462], [0.0, -4.115, -2.462], [-4.557, -12.133, -1.775], [-3.038, -6.005, -1.775], [-1.519, -12.133, -1.775], [0.0, -6.005, -1.775], [-4.557, -1.787, -1.445], [-3.038, -7.915, -1.445], [-1.519, -1.787, -1.445], [0.0, -7.915, -1.445], [-4.557, -8.908, -1.156], [-3.038, -2.78, -1.156], [-1.519, -8.908, -1.156], [0.0, -2.78, -1.156], [-4.557, -5.652, -0.616], [-3.038, -11.78, -0.616], [-1.519, -5.652, -0.616], [0.0, -11.78, -0.616], [-4.557, -9.376, 0.616], [-3.038, -3.248, 0.616], [-1.519, -9.376, 0.616], [0.0, -3.248, 0.616], [-4.557, -6.119, 1.156], [-3.038, -12.247, 1.156], [-1.519, -6.119, 1.156], [0.0, -12.247, 1.156], [-4.557, -0.985, 1.445], [-3.038, -7.113, 1.445], [-1.519, -0.985, 1.445], [0.0, -7.113, 1.445], [-4.557, -2.894, 1.775], [-3.038, -9.022, 1.775], [-1.519, -2.894, 1.775], [0.0, -9.022, 1.775], [-4.557, -4.785, 2.462], [-3.038, -10.913, 2.462], [-1.519, -4.785, 2.462], [0.0, -10.913, 2.462], [-4.557, -8.857, 3.178], [-3.038, -2.729, 3.178], [-1.519, -8.857, 3.178], [0.0, -2.729, 3.178], [-4.557, -10.747, 3.866], [-3.038, -4.619, 3.866], [-1.519, -10.747, 3.866], [0.0, -4.619, 3.866], [-4.557, -0.401, 4.196], [-3.038, -6.529, 4.196], [-1.519, -0.401, 4.196], [0.0, -6.529, 4.196], [-4.557, -7.522, 4.484], [-3.038, -1.394, 4.484], [-1.519, -7.522, 4.484], [0.0, -1.394, 4.484], [-4.554, -4.265, 5.021], [-3.04, -10.392, 5.021], [-1.516, -4.268, 5.022], [-0.003, -10.394, 5.021], [-4.535, -7.983, 6.26], [-3.056, -1.862, 6.259], [-1.498, -7.987, 6.255], [-0.016, -1.865, 6.256], [-4.539, -4.739, 6.793], [-1.501, -4.742, 6.796], [-3.054, -10.867, 6.794], [-0.014, -10.87, 6.794], [-4.572, -11.865, 7.06], [-1.535, -11.863, 7.072], [-6.056, -5.733, 7.072], [-3.021, -5.731, 7.077], [-1.538, -1.511, 7.419], [-4.579, -1.512, 7.422], [-6.053, -7.636, 7.418], [-3.009, -7.635, 7.421], [-1.554, -3.398, 8.088], [-4.585, -3.405, 8.097], [-2.998, -9.525, 8.09], [-6.035, -9.522, 8.081], [-0.008, -1.363, 8.831], [-3.06, -1.36, 8.841], [-1.5, -7.488, 8.831], [-4.525, -7.484, 8.846], [-0.108, -3.26, 9.476], [-3.139, -3.258, 9.504], [-1.406, -9.382, 9.471], [-4.448, -9.374, 9.499], [-4.431, -11.265, 9.744], [-1.372, -11.28, 9.768], [-0.128, -5.156, 9.772], [-3.136, -5.153, 9.798], [-2.913, 0.004, 10.14], [-4.666, -6.125, 10.152], [-5.928, -0.016, 10.169], [-1.632, -6.164, 10.196], [-4.695, -3.025, 10.7], [-1.655, -2.97, 10.679], [-5.942, -9.1, 10.675], [-2.89, -9.133, 10.701], [-5.041, -3.256, 12.496], [-2.675, -9.608, 12.476], [-1.611, -2.622, 12.497], [-6.044, -8.873, 12.512], [-2.586, -0.154, 12.57], [-5.084, -6.343, 12.561], [-5.753, -0.576, 12.545], [-1.755, -6.763, 12.594], [-0.531, -4.717, 13.904], [-0.889, -10.916, 13.93], [-3.763, -1.806, 14.046], [-3.699, -7.895, 14.019], [-2.753, -5.689, 14.842], [-4.627, -10.213, 14.408], [-5.896, -6.983, 15.034], [-6.016, -0.862, 15.086], [-1.567, -8.727, 15.182], [-2.941, -11.841, 15.216], [-1.647, -2.722, 15.207], [-4.507, -3.992, 15.251], [-0.625, -10.884, 16.493], [-0.691, -4.863, 16.491], [-3.814, -7.964, 16.546], [-3.86, -1.737, 16.556], [-1.684, -8.816, 17.98], [-1.68, -2.719, 17.934], [-4.698, -10.02, 17.944], [-4.68, -3.973, 17.985], [-2.91, -5.781, 17.832], [-2.89, -11.794, 17.924], [-5.99, -7.016, 17.945], [-6.06, -0.864, 17.915], [-3.836, -7.864, 19.182], [-3.82, -1.77, 19.068], [-0.795, -10.935, 19.205], [-0.793, -4.839, 19.111], [-1.693, -0.824, 20.304], [-1.715, -6.946, 20.324], [-2.886, -9.97, 20.434], [-2.952, -3.99, 20.296], [-4.647, -11.834, 20.102], [-4.76, -5.698, 20.332], [-6.043, -8.763, 20.328], [-6.045, -2.635, 20.241], [-3.906, -1.893, 21.618], [-4.079, -7.808, 21.788], [-0.596, -10.997, 21.894], [-0.851, -4.746, 21.78]]}}, {"contact_face": "(101)", "contact_strains_percent": [3.7, -5.6], "area_angstrom2": 74.5, "formula": "Ga127O96Pd14", "electron_barrier_eV": 0.63, "hole_barrier_eV": 3.56, "interface_energy_J_per_m2": 1.0, "rough_electron_barriers_at_the_semiconductors_upper_and_lower_faces_from_the_field_in_its_middle_eV": [0.49, 0.77], "k_mesh": [4, 2, 1], "largest_force_eV_per_angstrom": 0.089, "relaxation_settled": true, "thickest_mixed_layer_angstrom": 0.0, "contact_atoms": 77, "contact_atoms_over_3.6_angstrom_from_the_semiconductors": 57, "structure_from_the_learned_potential": {"lattice_angstrom": [[-6.077, 0.0, 0.0], [0.0, -12.256, 0.0], [1.17, -1.557, 40.518]], "species": ["Ga", "Ga", "Ga", "Ga", "Ga", "Ga", "Ga", "Pd", "Pd", "Pd", "Ga", "Ga", "Ga", "Ga", "Ga", "Ga", "O", "O", "O", "O", "Ga", "Ga", "Ga", "Ga", "O", "O", "O", "O", "Ga", "Ga", "Ga", "Ga", "O", "O", "O", "O", "O", "O", "O", "O", "Ga", "Ga", "Ga", "Ga", "O", "O", "O", "O", "Ga", "Ga", "Ga", "Ga", "O", "O", "O", "O", "O", "O", "O", "O", "Ga", "Ga", "Ga", "Ga", "O", "O", "O", "O", "Ga", "Ga", "Ga", "Ga", "O", "O", "O", "O", "O", "O", "O", "O", "Ga", "Ga", "Ga", "Ga", "O", "O", "O", "O", "Ga", "Ga", "Ga", "Ga", "O", "O", "O", "O", "O", "O", "O", "O", "Ga", "Ga", "Ga", "Ga", "O", "O", "O", "O", "Ga", "Ga", "Ga", "Ga", "O", "O", "O", "O", "O", "O", "O", "O", "Ga", "Ga", "Ga", "Ga", "O", "O", "O", "O", "Ga", "Ga", "Ga", "Ga", "O", "O", "O", "O", "O", "O", "O", "O", "Ga", "Ga", "Ga", "Ga", "O", "O", "O", "O", "Ga", "Ga", "Ga", "Ga", "O", "O", "O", "O", "O", "O", "O", "O", "Ga", "Ga", "Ga", "Ga", "O", "O", "O", "O", "Ga", "Ga", "Ga", "Ga", "O", "O", "O", "O", "Ga", "Ga", "Ga", "Ga", "Ga", "Ga", "Pd", "Pd", "Ga", "Ga", "Pd", "Ga", "Ga", "Ga", "Ga", "Ga", "Ga", "Ga", "Ga", "Ga", "Ga", "Pd", "Pd", "Ga", "Ga", "Ga", "Ga", "Ga", "Ga", "Ga", "Ga", "Ga", "Ga", "Pd", "Pd", "Ga", "Ga", "Ga", "Ga", "Ga", "Ga", "Ga", "Ga", "Ga", "Ga", "Pd", "Pd", "Ga", "Ga", "Ga", "Ga", "Ga", "Ga", "Ga", "Ga", "Ga", "Ga", "Pd", "Pd", "Ga", "Ga"], "cartesian_positions_angstrom": [[-3.317, -8.479, -14.861], [-5.569, -2.025, -14.401], [-1.949, -6.217, -14.524], [-0.06, -10.722, -14.355], [-1.094, -3.937, -13.584], [-2.099, -0.304, -13.959], [-4.167, -4.689, -13.838], [-3.701, -10.621, -13.751], [-3.166, -2.458, -13.055], [-1.373, -8.367, -12.948], [-5.006, -8.756, -12.615], [-6.03, -6.143, -12.47], [-4.558, -0.371, -12.415], [-3.3, -6.853, -12.196], [-2.131, -10.584, -11.92], [-1.071, -1.377, -11.936], [-1.499, -11.998, -10.787], [-6.106, -6.056, -10.623], [-3.075, -5.961, -10.624], [-4.553, -12.104, -10.633], [-3.073, -2.785, -10.417], [-1.342, -8.683, -10.291], [-0.082, -2.733, -10.15], [-4.472, -8.872, -10.174], [-2.882, -9.925, -10.076], [-4.626, -3.734, -9.979], [-1.583, -3.789, -9.849], [-6.031, -9.848, -9.808], [-1.546, -5.638, -9.468], [-4.587, -5.626, -9.471], [-6.054, -11.738, -9.453], [-3.045, -11.858, -9.418], [-3.021, -1.477, -8.921], [-1.516, -7.546, -8.842], [-4.531, -7.583, -8.818], [-0.006, -1.398, -8.803], [-6.068, -5.509, -8.098], [-1.526, -11.629, -8.134], [-3.061, -5.504, -8.093], [-4.532, -11.619, -8.098], [-3.049, -7.404, -7.417], [-6.074, -7.417, -7.416], [-1.512, -1.309, -7.428], [-4.561, -1.304, -7.425], [-3.041, -9.331, -7.182], [-4.56, -3.201, -7.14], [-1.506, -3.199, -7.1], [-0.003, -9.32, -7.098], [-3.034, -4.166, -6.794], [-6.069, -4.185, -6.779], [-1.525, -10.296, -6.8], [-4.556, -10.288, -6.775], [-4.562, -7.056, -6.264], [-3.035, -0.939, -6.291], [-1.524, -7.058, -6.275], [0.002, -0.911, -6.266], [-4.553, -10.778, -5.026], [-3.039, -4.644, -5.032], [-1.526, -10.773, -5.039], [0.002, -4.658, -5.023], [-4.557, -7.505, -4.484], [-3.038, -1.377, -4.484], [-1.519, -7.505, -4.484], [0.0, -1.377, -4.484], [-4.557, -2.371, -4.196], [-3.038, -8.498, -4.196], [-1.519, -2.371, -4.196], [0.0, -8.498, -4.196], [-4.557, -4.28, -3.866], [-3.038, -10.408, -3.866], [-1.519, -4.28, -3.866], [0.0, -10.408, -3.866], [-4.557, -6.171, -3.178], [-3.038, -0.043, -3.178], [-1.519, -6.171, -3.178], [0.0, -0.043, -3.178], [-4.557, -10.242, -2.462], [-3.038, -4.115, -2.462], [-1.519, -10.242, -2.462], [0.0, -4.115, -2.462], [-4.557, -12.133, -1.775], [-3.038, -6.005, -1.775], [-1.519, -12.133, -1.775], [0.0, -6.005, -1.775], [-4.557, -1.787, -1.445], [-3.038, -7.915, -1.445], [-1.519, -1.787, -1.445], [0.0, -7.915, -1.445], [-4.557, -8.908, -1.156], [-3.038, -2.78, -1.156], [-1.519, -8.908, -1.156], [0.0, -2.78, -1.156], [-4.557, -5.652, -0.616], [-3.038, -11.78, -0.616], [-1.519, -5.652, -0.616], [0.0, -11.78, -0.616], [-4.557, -9.376, 0.616], [-3.038, -3.248, 0.616], [-1.519, -9.376, 0.616], [0.0, -3.248, 0.616], [-4.557, -6.119, 1.156], [-3.038, -12.247, 1.156], [-1.519, -6.119, 1.156], [0.0, -12.247, 1.156], [-4.557, -0.985, 1.445], [-3.038, -7.113, 1.445], [-1.519, -0.985, 1.445], [0.0, -7.113, 1.445], [-4.557, -2.894, 1.775], [-3.038, -9.022, 1.775], [-1.519, -2.894, 1.775], [0.0, -9.022, 1.775], [-4.557, -4.785, 2.462], [-3.038, -10.913, 2.462], [-1.519, -4.785, 2.462], [0.0, -10.913, 2.462], [-4.557, -8.857, 3.178], [-3.038, -2.729, 3.178], [-1.519, -8.857, 3.178], [0.0, -2.729, 3.178], [-4.557, -10.747, 3.866], [-3.038, -4.619, 3.866], [-1.519, -10.747, 3.866], [0.0, -4.619, 3.866], [-4.557, -0.401, 4.196], [-3.038, -6.529, 4.196], [-1.519, -0.401, 4.196], [0.0, -6.529, 4.196], [-4.557, -7.522, 4.484], [-3.038, -1.394, 4.484], [-1.519, -7.522, 4.484], [0.0, -1.394, 4.484], [-4.552, -4.248, 5.038], [-3.038, -10.382, 5.037], [-1.523, -4.246, 5.027], [-0.002, -10.37, 5.028], [-4.549, -7.969, 6.278], [-3.045, -1.829, 6.293], [-1.518, -7.969, 6.271], [-0.002, -1.855, 6.268], [-1.517, -4.747, 6.77], [-0.005, -10.836, 6.786], [-4.55, -4.737, 6.791], [-3.04, -10.858, 6.797], [-6.071, -5.71, 7.1], [-4.57, -11.824, 7.118], [-1.515, -11.826, 7.139], [-3.035, -5.695, 7.182], [-1.514, -1.465, 7.413], [-0.0, -7.614, 7.418], [-3.029, -7.62, 7.424], [-4.572, -1.459, 7.421], [-1.543, -3.401, 8.079], [-0.003, -9.511, 8.106], [-3.022, -9.528, 8.114], [-4.56, -3.399, 8.125], [-6.075, -1.386, 8.82], [-1.548, -7.449, 8.835], [-4.546, -7.472, 8.845], [-3.053, -1.294, 8.913], [-3.033, -3.179, 9.381], [-0.03, -3.308, 9.441], [-4.524, -9.386, 9.467], [-1.484, -9.381, 9.49], [-0.07, -5.185, 9.799], [-4.533, -11.246, 9.873], [-1.455, -11.278, 9.947], [-3.176, -5.081, 10.047], [-6.022, -0.067, 10.182], [-1.606, -6.172, 10.211], [-4.72, -6.289, 10.265], [-3.018, 0.03, 10.346], [-6.035, -8.945, 10.629], [-1.551, -3.016, 10.644], [-2.985, -9.103, 10.689], [-4.534, -3.028, 10.784], [-3.75, -4.373, 11.913], [-4.985, -1.529, 11.997], [-2.846, -7.908, 12.077], [-1.35, -1.951, 12.137], [-5.681, -8.759, 12.43], [-1.151, -6.107, 12.761], [-4.737, -6.479, 12.82], [-3.03, -0.339, 12.878], [-1.353, -10.844, 13.065], [-4.947, -11.091, 13.404], [-2.684, -4.539, 14.087], [-1.6, -8.484, 14.331], [-4.409, -2.534, 14.221], [-0.186, -4.858, 14.916], [-1.714, -2.306, 14.733], [-5.008, -8.967, 15.134], [-2.993, -10.921, 15.188], [-0.364, -0.073, 15.28], [-3.823, -6.514, 15.27], [-0.607, -7.055, 16.403], [-3.638, -0.94, 16.289], [-5.809, -2.53, 16.372], [-2.846, -8.654, 16.579], [-3.692, -4.122, 16.565], [-0.713, -10.217, 16.841], [-0.612, -4.629, 17.73], [-3.633, -10.847, 17.867], [-5.762, -0.433, 17.946], [-2.782, -6.505, 17.925], [-1.946, -2.091, 17.853], [-5.029, -8.242, 17.993], [-4.981, -2.802, 18.967], [-1.932, -8.905, 19.081], [-5.827, -10.481, 19.306], [-2.808, -4.274, 19.123], [-1.897, -12.044, 19.406], [-5.01, -5.827, 19.339], [-4.982, -0.402, 20.56], [-1.953, -6.477, 20.506], [-5.865, -8.314, 20.614], [-2.856, -2.204, 20.595], [-3.64, -10.068, 20.606], [-0.622, -3.924, 20.626], [-0.571, -10.77, 21.828], [-3.687, -4.62, 21.652], [-5.85, -6.125, 21.862], [-2.776, -12.27, 21.901], [-3.68, -7.636, 22.04], [-0.585, -1.635, 22.025], [-0.578, -8.383, 23.273], [-3.559, -2.354, 23.23], [-5.788, -4.159, 23.455], [-2.854, -10.023, 23.108], [-1.987, -5.775, 23.329], [-4.961, -11.849, 23.452], [-4.982, -6.462, 24.496], [-1.907, -0.435, 24.322], [-5.75, -1.879, 24.413], [-2.909, -7.865, 24.509], [-1.919, -3.631, 24.845], [-4.964, -9.588, 25.115]]}, "structure_relaxed_in_r2scan": {"lattice_angstrom": [[-6.077, 0.0, 0.0], [0.0, -12.256, 0.0], [1.139, -1.562, 40.509]], "species": ["Ga", "Ga", "Ga", "Ga", "Ga", "Ga", "Ga", "Pd", "Pd", "Pd", "Ga", "Ga", "Ga", "Ga", "Ga", "Ga", "O", "O", "O", "O", "Ga", "Ga", "Ga", "Ga", "O", "O", "O", "O", "Ga", "Ga", "Ga", "Ga", "O", "O", "O", "O", "O", "O", "O", "O", "Ga", "Ga", "Ga", "Ga", "O", "O", "O", "O", "Ga", "Ga", "Ga", "Ga", "O", "O", "O", "O", "O", "O", "O", "O", "Ga", "Ga", "Ga", "Ga", "O", "O", "O", "O", "Ga", "Ga", "Ga", "Ga", "O", "O", "O", "O", "O", "O", "O", "O", "Ga", "Ga", "Ga", "Ga", "O", "O", "O", "O", "Ga", "Ga", "Ga", "Ga", "O", "O", "O", "O", "O", "O", "O", "O", "Ga", "Ga", "Ga", "Ga", "O", "O", "O", "O", "Ga", "Ga", "Ga", "Ga", "O", "O", "O", "O", "O", "O", "O", "O", "Ga", "Ga", "Ga", "Ga", "O", "O", "O", "O", "Ga", "Ga", "Ga", "Ga", "O", "O", "O", "O", "O", "O", "O", "O", "Ga", "Ga", "Ga", "Ga", "O", "O", "O", "O", "Ga", "Ga", "Ga", "Ga", "O", "O", "O", "O", "O", "O", "O", "O", "Ga", "Ga", "Ga", "Ga", "O", "O", "O", "O", "Ga", "Ga", "Ga", "Ga", "O", "O", "O", "O", "Ga", "Ga", "Ga", "Ga", "Ga", "Ga", "Pd", "Pd", "Ga", "Ga", "Pd", "Ga", "Ga", "Ga", "Ga", "Ga", "Ga", "Ga", "Ga", "Ga", "Ga", "Pd", "Pd", "Ga", "Ga", "Ga", "Ga", "Ga", "Ga", "Ga", "Ga", "Ga", "Ga", "Pd", "Pd", "Ga", "Ga", "Ga", "Ga", "Ga", "Ga", "Ga", "Ga", "Ga", "Ga", "Pd", "Pd", "Ga", "Ga", "Ga", "Ga", "Ga", "Ga", "Ga", "Ga", "Ga", "Ga", "Pd", "Pd", "Ga", "Ga"], "cartesian_positions_angstrom": [[-3.227, -8.457, -14.876], [-5.583, -1.92, -14.279], [-2.0, -6.121, -14.465], [-0.013, -10.669, -14.326], [-1.132, -3.898, -13.615], [-2.084, -0.292, -13.918], [-4.222, -4.653, -13.84], [-3.683, -10.59, -13.757], [-3.204, -2.43, -13.033], [-1.331, -8.359, -12.957], [-4.947, -8.669, -12.65], [-5.999, -6.102, -12.481], [-4.585, -0.317, -12.411], [-3.232, -6.801, -12.21], [-2.102, -10.569, -11.919], [-1.094, -1.398, -11.905], [-1.503, -11.994, -10.757], [-6.099, -6.029, -10.626], [-3.073, -5.966, -10.6], [-4.56, -12.105, -10.611], [-3.085, -2.786, -10.419], [-1.358, -8.681, -10.31], [-0.087, -2.727, -10.158], [-4.492, -8.88, -10.201], [-2.906, -9.928, -10.066], [-4.63, -3.727, -9.921], [-1.59, -3.78, -9.809], [-6.04, -9.846, -9.798], [-1.539, -5.631, -9.471], [-4.589, -5.619, -9.467], [-6.058, -11.737, -9.443], [-3.049, -11.847, -9.415], [-3.026, -1.463, -8.881], [-1.509, -7.546, -8.838], [-4.535, -7.589, -8.818], [-0.008, -1.399, -8.774], [-6.069, -5.508, -8.084], [-1.528, -11.62, -8.116], [-3.061, -5.505, -8.075], [-4.537, -11.611, -8.085], [-3.048, -7.398, -7.43], [-6.072, -7.413, -7.428], [-1.515, -1.299, -7.431], [-4.56, -1.295, -7.432], [-3.039, -9.32, -7.156], [-4.558, -3.188, -7.097], [-1.508, -3.188, -7.067], [-0.003, -9.311, -7.074], [-3.034, -4.161, -6.794], [-6.07, -4.176, -6.781], [-1.524, -10.289, -6.798], [-4.556, -10.278, -6.778], [-4.561, -7.063, -6.259], [-3.036, -0.934, -6.274], [-1.523, -7.064, -6.269], [0.002, -0.906, -6.253], [-4.553, -10.761, -5.019], [-3.039, -4.636, -5.021], [-1.524, -10.759, -5.028], [0.002, -4.647, -5.015], [-4.557, -7.505, -4.484], [-3.038, -1.377, -4.484], [-1.519, -7.505, -4.484], [0.0, -1.377, -4.484], [-4.557, -2.371, -4.196], [-3.038, -8.498, -4.196], [-1.519, -2.371, -4.196], [0.0, -8.498, -4.196], [-4.557, -4.28, -3.866], [-3.038, -10.408, -3.866], [-1.519, -4.28, -3.866], [0.0, -10.408, -3.866], [-4.557, -6.171, -3.178], [-3.038, -0.043, -3.178], [-1.519, -6.171, -3.178], [0.0, -0.043, -3.178], [-4.557, -10.242, -2.462], [-3.038, -4.115, -2.462], [-1.519, -10.242, -2.462], [0.0, -4.115, -2.462], [-4.557, -12.133, -1.775], [-3.038, -6.005, -1.775], [-1.519, -12.133, -1.775], [0.0, -6.005, -1.775], [-4.557, -1.787, -1.445], [-3.038, -7.915, -1.445], [-1.519, -1.787, -1.445], [0.0, -7.915, -1.445], [-4.557, -8.908, -1.156], [-3.038, -2.78, -1.156], [-1.519, -8.908, -1.156], [0.0, -2.78, -1.156], [-4.557, -5.652, -0.616], [-3.038, -11.78, -0.616], [-1.519, -5.652, -0.616], [0.0, -11.78, -0.616], [-4.557, -9.376, 0.616], [-3.038, -3.248, 0.616], [-1.519, -9.376, 0.616], [0.0, -3.248, 0.616], [-4.557, -6.119, 1.156], [-3.038, -12.247, 1.156], [-1.519, -6.119, 1.156], [0.0, -12.247, 1.156], [-4.557, -0.985, 1.445], [-3.038, -7.113, 1.445], [-1.519, -0.985, 1.445], [0.0, -7.113, 1.445], [-4.557, -2.894, 1.775], [-3.038, -9.022, 1.775], [-1.519, -2.894, 1.775], [0.0, -9.022, 1.775], [-4.557, -4.785, 2.462], [-3.038, -10.913, 2.462], [-1.519, -4.785, 2.462], [0.0, -10.913, 2.462], [-4.557, -8.857, 3.178], [-3.038, -2.729, 3.178], [-1.519, -8.857, 3.178], [0.0, -2.729, 3.178], [-4.557, -10.747, 3.866], [-3.038, -4.619, 3.866], [-1.519, -10.747, 3.866], [0.0, -4.619, 3.866], [-4.557, -0.401, 4.196], [-3.038, -6.529, 4.196], [-1.519, -0.401, 4.196], [0.0, -6.529, 4.196], [-4.557, -7.522, 4.484], [-3.038, -1.394, 4.484], [-1.519, -7.522, 4.484], [0.0, -1.394, 4.484], [-4.553, -4.264, 5.026], [-3.038, -10.4, 5.028], [-1.523, -4.264, 5.02], [-0.002, -10.389, 5.021], [-4.557, -7.976, 6.267], [-3.041, -1.835, 6.277], [-1.522, -7.972, 6.263], [-0.0, -1.86, 6.256], [-1.522, -4.765, 6.772], [-0.007, -10.855, 6.786], [-4.556, -4.753, 6.787], [-3.042, -10.871, 6.798], [-6.075, -5.729, 7.065], [-4.569, -11.843, 7.09], [-1.517, -11.844, 7.114], [-3.041, -5.715, 7.148], [-1.514, -1.483, 7.423], [-0.008, -7.627, 7.434], [-3.036, -7.637, 7.437], [-4.566, -1.479, 7.429], [-1.537, -3.417, 8.068], [-0.015, -9.533, 8.097], [-3.029, -9.539, 8.095], [-4.553, -3.416, 8.104], [-6.074, -1.392, 8.797], [-1.549, -7.455, 8.827], [-4.564, -7.478, 8.823], [-3.05, -1.321, 8.881], [-3.018, -3.208, 9.379], [-0.018, -3.329, 9.436], [-4.552, -9.401, 9.466], [-1.508, -9.394, 9.5], [-0.057, -5.202, 9.773], [-4.532, -11.267, 9.854], [-1.492, -11.31, 9.953], [-3.133, -5.11, 10.035], [-6.03, -0.069, 10.183], [-1.569, -6.203, 10.258], [-4.703, -6.3, 10.276], [-3.043, -0.028, 10.388], [-6.069, -8.979, 10.617], [-1.526, -3.008, 10.625], [-3.027, -9.056, 10.628], [-4.523, -3.047, 10.735], [-3.756, -4.399, 11.904], [-4.974, -1.511, 11.925], [-3.2, -8.307, 12.3], [-1.293, -2.106, 12.229], [-5.767, -8.777, 12.45], [-1.338, -6.354, 12.756], [-4.811, -6.419, 12.824], [-3.002, -0.497, 12.963], [-1.211, -11.06, 12.95], [-4.799, -11.052, 13.418], [-2.735, -4.627, 14.11], [-1.554, -8.589, 14.226], [-4.536, -2.638, 14.143], [-0.242, -4.762, 14.715], [-1.828, -2.356, 14.799], [-4.967, -9.084, 15.267], [-2.798, -10.939, 15.14], [-0.306, -0.024, 15.287], [-4.048, -6.558, 15.33], [-0.601, -7.047, 16.321], [-3.656, -0.907, 16.236], [-5.827, -2.427, 16.341], [-2.729, -8.64, 16.531], [-3.703, -4.08, 16.551], [-0.64, -10.178, 16.937], [-0.564, -4.628, 17.668], [-3.614, -10.794, 17.844], [-5.757, -0.394, 18.017], [-2.771, -6.42, 17.807], [-1.947, -2.049, 17.8], [-4.94, -8.228, 17.982], [-4.985, -2.794, 18.981], [-1.855, -8.8, 19.041], [-5.802, -10.452, 19.395], [-2.779, -4.229, 19.086], [-1.915, -11.975, 19.348], [-4.971, -5.814, 19.306], [-4.979, -0.366, 20.617], [-1.913, -6.429, 20.454], [-5.817, -8.274, 20.639], [-2.822, -2.149, 20.566], [-3.554, -10.001, 20.542], [-0.628, -3.916, 20.589], [-0.556, -10.67, 21.904], [-3.675, -4.555, 21.63], [-5.806, -6.079, 21.898], [-2.734, -12.204, 21.865], [-3.603, -7.582, 21.99], [-0.559, -1.595, 22.065], [-0.602, -8.305, 23.252], [-3.54, -2.295, 23.208], [-5.844, -4.046, 23.382], [-2.942, -9.965, 23.115], [-2.016, -5.703, 23.298], [-4.964, -11.82, 23.446], [-5.031, -6.407, 24.528], [-1.885, -0.35, 24.312], [-5.694, -1.815, 24.474], [-2.942, -7.824, 24.505], [-1.943, -3.568, 24.884], [-5.005, -9.526, 25.142]]}}], "notes_on_the_results": {"notes": ["the search could add or remove atoms at the chemical potentials given, as if from a reservoir, and the interface energy includes what that gained; had the two crystals been their only source, with pure elements left over, the same cells would give 0.96 J/m², or less if those elements reacted in turn", "the valence edge is the highest level on the k-mesh, without spin–orbit coupling, so the gap and the hole barrier may be a little over this method's converged values"]}, "run_times": ["structure search with the learned potential PET-MAD, 3 runs (226 to 237 atoms): 911 to 1,229 s each on 16 vCPUs (AMD EPYC).", "r²SCAN relaxation, 3 runs (226 to 237 atoms): 1,040 to 1,217 s each on 16 vCPUs (Intel Xeon).", "r²SCAN single point (226 atoms): 1,954 s on 16 vCPUs (Intel Xeon).", "r²SCAN single point, 2 runs (229 to 237 atoms): 305 to 634 s each on 16 vCPUs (Intel Xeon)."]}